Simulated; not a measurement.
{"film": "Ir", "face": "Ir(111)", "precursor": "IrH(CO)4", "co_reactants": ["chd"], "abbreviations": {"chd": "1,3-cyclohexadiene, C6H8", "C6H6": "benzene, C6H6"}, "about": "A calculated cycle of thermal atomic layer deposition (ALD), in growth on one face of the film itself, so it says nothing of nucleation on another material. Its values are calculated, and use a measurement only where they say so. The precursor and the process may never have been tried, and volatility wasn't calculated. * marks an adsorbed species, (g) a gas and (s) a solid. Formulas show which atoms are joined, and no multiple bonds.", "caveat": "In rev-vdW-DF2's tests of this slab with Cl, CO and an adatom, a finer k-mesh than the energies' moved an energy of adsorption by up to 0.02 eV (1.0%), a wider cell (where the site was the same) by 0.05 eV (2.3%), and more held layers by 0.06 eV (2.9%), where the percentages are of those energies' mean size.", "series": ["Thermal ALD on Ir(111) with chd, in which the metal's precursor changes", "Thermal ALD on Ir(111) from IrH(CO)4, in which the co-reactant changes", "Thermal ALD from IrH(CO)4 and chd, in which the film or its face changes"], "conditions": "IrH(CO)4 at 10 Pa for 2 s, then chd at 100 Pa for 10 s, each followed by 5 s in vacuum.", "method": {"slab": "The slab was cut from the crystal at rev-vdW-DF2's lattice (a = 3.859 Å), and is 11.1 Å thick, with its lowest 67% of atoms held.", "dft": "Plane-wave PAW DFT in our DFT code. Each adsorbed fragment and each step was calculated alone on a slab about 11 to 14 Å wide. Learned potentials proposed poses and paths, and rev-vdW-DF2 gave the structures and the adsorbates' harmonic vibrations. r²SCAN+rVV10, optB88-vdW and RPBE are single points on those. optB88-vdW is close kin to rev-vdW-DF2, so their agreement shows little. RPBE has no dispersion, and can leave a molecule unbound on those structures, which acts as a false barrier to its landing, so its kinetics means little for bulky precursors.", "network": "The steps were listed by rule: the loss of each ligand, the scissions of small fragments, chosen transfers of H and of ligands, and the ways to volatile products. A step outside that list may be faster. A metal complex or silane that any of our cycles doses is taken only in the pose in which it lands, even where a step makes it on the face. Some have a form that is lower by 0.2 to about 2 eV, so such a step can be far too slow. A larger ligand breaks down only by the one or two routes that a rough search with the learned potential PET-MAD found easiest, and takes H in one order. That choice matters: for one Ru precursor, adding other cycles' carbon fragments cut the growth 7 to 600 times, and the precursor's own deposition thousands of times.", "rates": "Harmonic transition-state theory, on the adsorbates' own modes less a saddle's lowest, with those under 50 cm⁻¹ raised to that, and ideal gases with their full entropy. There's no tunnelling, and equivalent paths count once. Diffusion and a molecule's landing in its adsorbed state are assumed to have no barrier. An atom joins or leaves a solid, with no barrier, as a bare adatom. On a flat face a lone one usually lies well above the solid, so the last ligand may leave more easily at a real step or island. A metal atom can also do so with one of the face's O, as at a kink, and in a further run with one halogen. Either can give etching, which may or may not be real. Where DFT's layers of a compound film's own elements, or of Al or Zn, gather into islands, atoms also pass straight between those and the solids, which can speed etching as well as growth, though a step's values are a lone adatom's. Other atoms first have to leave theirs.", "simulation": "Our own mean-field rate equations, with 15 sites a nm² and nothing fitted to measurements, ran from the clean face for up to 100 cycles. Residues can go on building up for thousands, so even a growth that isn't marked as still changing may later fall, or stop. By-products never return, one with a metal, Si or B but no C or H leaves no faster than its vapour pressure in that functional allows (where it isn't also a reactant, and the calculated solids and 100 Pa of O2 can make it up; RPBE's is often many powers of ten above the others', and can give false etching), and the face keeps its structure. In a cycle, residues stay on top and block the face, and a solid that their chemical potentials favour is only noted. The precursor was also run by itself, on the steps that all its cycles on this face share, and once more with its metal's carbides, nitrides, oxides and phosphides free to grow and one atomic layer of the film within reach. Any carbon of its own can also become graphite, with no barrier, in a third such run, and in no other. In those three its own O, and its N except on a nitride, are crowded as its other fragments are. No other solid has a surface of its own, so the model can miss the growth of an oxide that ends a real window. The cycles ended sooner only where they repeated exactly, or were very slow to integrate. Any others are marked as still changing if their deposit varied by over 5% plus 0.005 atoms a nm² in the last 30, unless they swing. A swing's mean can depend on the time steps. Bare foreign adatoms that are under 1e-20 a site name no solid, unless the face also holds islands of them, or bare carbon chains.", "crowding": "A fragment's binding weakens as in DFT's layers of it, or of one with the same two or more atoms other than H, and steeply beyond the densest, which a small cell can make too sharp for a large ligand. Any other, and NH3, is raised by the layer's spreading pressure times its van der Waals footprint, and if it's volatile by at most its binding. Any attraction in DFT's layers is left out, unless single atoms gather into islands. A gas with a calculated vapour pressure counts as volatile above 1e-4 Pa, a sharp switch that can itself start or stop the growth. Only this cycle's own layers lend their curves, so another cycle on this face may crowd the same fragment differently. A molecule that may lie on top of the layer takes almost no room, so one that evaporates slowly can pile up past a layer. A metal complex's saddle is raised as its reactants are, and any other by the mean of its two sides. There are no hydrogen bonds between unlike species, so NH3 and H2O are hindered too much. In 5678 of our rev-vdW-DF2 calculations of a fragment or a saddle in a layer of another, made after this rule was chosen, the mean rise was 0.52 eV, and 0.80 eV by this rule, whose mean error was 0.50 eV (77% of the rises' mean size). 40% of those layers were of O, CO, Cl or F, and 75% on pure metals. A full layer can jam, since a step's products need their whole size in it, which can give a false lack of growth. Growth can be very sensitive to those sizes: making one residue 7% smaller cut one cycle's a hundredfold, and giving fragments that differ only in H their own sizes, in place of one, moved some onsets by over 200 K, in several functionals alike. The model also assumes that H crowds only H, that bare metal atoms crowd only each other, that a co-reactant's own O, N, halogen, Si, B, Al or Zn species crowd only each other (but for O beside a halide or oxide precursor), and that all the rest crowd each other. In DFT's layers those groups do crowd each other. The assumption stands in for a real layer's defects and for reactions on top of it, so the groups' amounts can add up to more than a real face holds. One further run has a single group. Where a layer was calculated in two cells, and its lone fragment binds more strongly in the wider one than in the narrower, that gain is left out, as is any smaller repulsion."}, "checks_against_measurements": ["This model missed our pass mark against published processes (70% of each outcome right, and temperatures within 50 K, better than guessing their median and 75% in order). So did an earlier version, whose cases guided its changes. It ran at its own doses, on flat faces, and is fitted to no case, but wasn't built blind to any. Growth counted, self-limited or not, at any temperature that the paper tried, unless one foreign solid stayed favoured. The figures are rev-vdW-DF2's. Its new cases are too few for a pass. Of 6 processes that grew the metal, it grew it in 3, but all of those are just old cases with one more dose. In 6 that grew an oxide or a nitride, it grew no metal, but nothing else either. For 7 precursors, its temperatures of decomposition were a mean 219 K from the published ones (42% of the absolute temperature; +162 K with its sign), or 120 K (23%; +40 K) if their carbon can become graphite, against 85 K for guessing their median. Many of the published ones are only upper bounds, and one is disputed. On the old cases, which are no test of the changes, it grew the metal in 19 of the 24 that did (RPBE in 4, and rev-vdW-DF2 in 2 if every adsorbate crowds every other), and wrongly in 3 of the 11 that didn't. It was off by 78 K (16%; +58 K) in 18 lowest reported temperatures of growth, against 47 K for guessing, and by 267 K (50%; +255 K) in 8 of decomposition, or 126 K (24%; +37 K) with graphite, against 86 K. Temperatures outside 50 to 650 °C count as those ends, and without graphite 9 of the 15 precursors didn't decompose below 650 °C. Most of the processes that grew the metal burn the ligands of Ru, Rh or Ir, and none confirms the model's growth from a chloride, or of a silicide or an aluminide.", "Against the tabulated enthalpies of 26 whole reactions of 12 precursors (halides, carbonyls and RuO₄), for each molecule of precursor, the mean absolute error was 1.57 eV (47% of the mean size) in rev-vdW-DF2, 1.59 (47%) in r²SCAN+rVV10, 1.94 (57%) in optB88-vdW and 1.76 (52%) in RPBE. Every one was too far uphill in every method, so the methods' spread doesn't show this error. VASP repeated three of them in all but RPBE, and was a further 0.05 to 0.36 eV uphill (2% to 13% of the error). In rev-vdW-DF2, 93 differences between them of over 0.3 eV (5.1 on average) were 15% off, and 95% had the right sign. So rev-vdW-DF2 missed our pass mark (0.5 eV and 15%). For 3 that burn two precursors' ligands, the mean absolute error was 5.53 eV (8.9% of the mean size) in rev-vdW-DF2, 4.46 (7.1%) in r²SCAN+rVV10, 5.67 (9.1%) in optB88-vdW and 4.88 (7.8%) in RPBE. So rev-vdW-DF2 missed our pass mark (the same).", "Against 15 barriers of small molecules on Ru, Rh, Ir and NiAl, derived from measurements (three are those of functionals that match molecular beams, one of them RPBE), the mean absolute error was 0.41 eV (46% of the mean size) in rev-vdW-DF2, 0.50 (55%) in r²SCAN+rVV10, 0.35 (39%) in optB88-vdW and 0.16 (18%) in RPBE. On average rev-vdW-DF2 put the 7 from the gas 0.56 eV (77%) too low, the 5 splittings on the surface 0.29 eV (31%) too low and the 3 recombinations 0.28 eV (22%) too high. In rev-vdW-DF2, 29 differences between them of over 0.2 eV (0.87 on average) were 58% off, and 86% had the right sign. So rev-vdW-DF2 missed our pass mark (0.2 eV and 25%, with differences under 50% off and 85% right in sign). RPBE met it. Trends between faces are barely tested. No measured case had a halogen, a precursor or a large ligand, or was on Mo or a silicide.", "Against 9 binding energies of H, O and small molecules on Ru, Rh and Ir, derived from measurements, the mean absolute error was 0.33 eV (29% of the mean size) in rev-vdW-DF2, 0.49 (43%) in r²SCAN+rVV10, 0.33 (29%) in optB88-vdW and 0.29 (25%) in RPBE. In rev-vdW-DF2, all of them were too strong. RPBE's error is mostly that of NH₃ and two alkanes, which it binds too weakly or not at all. In rev-vdW-DF2, 7 differences between them of over 0.2 eV (0.61 on average) were 25% off, and 100% had the right sign. So rev-vdW-DF2 missed our pass mark (0.2 eV and 25%, with differences under 50% off and 85% right in sign). Trends between faces are barely tested. No measured case had a halogen, a precursor or a large ligand, or was on Mo or a compound."], "this_network": {"fragments": 70, "steps": {"with a saddle": 93, "with no saddle on their lowest proposed path": 2, "with an estimated top": 2, "dropped, since a fragment of theirs falls apart by itself": 1}, "layers": 10}, "how_steps_are_given": "Each functional's list is the reaction energy and the barrier (electronic, in eV), and log10 of the rate constant per second at 200, 300 and 400 °C. All are for the bare face, and count from reactants that lie apart, so crowding changes them. A rate is the constant times each reactant's coverage, and a landing's is for one site at its dose's pressure. The bonds and the prefactor are rev-vdW-DF2's, and the prefactor goes with the electronic barrier at 300 °C. The lists of fastest steps rank only scissions, chosen transfers and desorption, and not additions or most other reverse steps, which may be faster.", "cycle": {"simulation": "rev-vdW-DF2's at 75 °C", "outcome": "unlimited growth", "its last cycle's balance for each Ir atom, to two figures, without traces but with side reactions, which an endless supply of gas can make huge": "IrH(CO)4(g) + 71000 chd(g) → Ir(s) + 6.9 cyclo[CH2CH2CH2CH2CHCH](g) + 71000 C6H6(g) + 4 CO(g) + 71000 H2(g)", "route": "One closed route along that cycle's net flows, for one unit of Ir. Others run beside it, so its net reaction needn't be the balance. On balance this route takes up no chd.", "net": {"reaction": "IrH(CO)4(g) → Ir(s) + 4 CO(g) + 1/2 H2(g)", "electronic energy, and free energy at 200, 300 and 400 °C with each gas at 1 bar, in eV": {"rev-vdW-DF2": [2.59, 0.12, -0.35, -0.81], "r²SCAN+rVV10": [2.79, 0.32, -0.15, -0.61], "optB88-vdW": [2.49, 0.02, -0.45, -0.91], "RPBE": [2.6, 0.12, -0.34, -0.81]}, "agreement": "The functionals agree on the sign at 300 °C, where they differ by up to 0.30 eV, or 93% of its mean size.", "by_other_methods": {"about": "Enthalpy at 298 K, partly from measurement. The gases and the solid's free atoms are in each method, in Gaussians, with rev-vdW-DF2's vibrations. The atoms condense by their elements' measured enthalpies of sublimation (CRC Handbook, 2000), and a compound forms from its elements in rev-vdW-DF2. It has no spin–orbit coupling, whose lowering of a heavy atom would put deposition further downhill. No rate or simulation uses it. Against the tabulated enthalpies of 12 reductions of gaseous halides and oxides by H₂, the mean absolute error was 0.46 eV (20% of the mean size) in ωB97M-V, 0.55 (23%) in ωB97M(2) and 0.35 (15%) in CCSD(T). So ωB97M-V missed our pass mark (0.5 eV and 15%). On the 26 reactions by which the slabs' methods were checked, the mean absolute error was 0.72 eV (21% of the mean size) in ωB97M-V, 0.85 (25%) in ωB97M(2) and 0.32 (9.4%) in CCSD(T). On the 3 that burn ligands, the mean absolute error was 1.68 eV (2.7% of the mean size) in ωB97M-V, 1.68 (2.7%) in ωB97M(2) and 0.32 (2.1%) in CCSD(T) (on the 1 that gave a value). No scored case had Rh or Ir.", "enthalpy_at_25_°C_eV": {"CCSD(T)": 1.64, "ωB97M-V": 1.5, "ωB97M(2)": 2.29}}}, "doses": [{"dose": "IrH(CO)4", "sum": "IrH(CO)4(g) → Ir(s) + 4 CO(g) + 1/2 H2(g)", "steps": [{"step": "IrH(CO)4(g) → IrH(CO)2* + 2 CO*", "note": "No minimum was found for IrH(CO)4*, whose pieces stand for it.", "rev-vdW-DF2": [-4.91, 0.0, 3.7, 3.6, 3.6], "r²SCAN+rVV10": [-5.63, 0.0, 3.7, 3.6, 3.6], "optB88-vdW": [-4.89, 0.0, 3.7, 3.6, 3.6], "RPBE": [-3.58, 0.0, 3.7, 3.6, 3.6]}, {"step": "IrH(CO)2* + CO* → IrH(CO)3*", "rev-vdW-DF2": [0.48, 0.5, 7.1, 8.0, 8.7], "r²SCAN+rVV10": [0.54, 0.56, 6.4, 7.5, 8.2], "optB88-vdW": [0.51, 0.51, 7.0, 8.0, 8.6], "RPBE": [0.57, 0.57, 6.4, 7.4, 8.2], "bonds_at_the_saddle": "Ir–C 2.43 Å", "log10_prefactor": 12.4}, {"step": "IrH(CO)3* → Ir(CO)3* + H*", "rev-vdW-DF2": [-0.15, 0.12, 12.3, 12.5, 12.7], "r²SCAN+rVV10": [-0.14, 0.14, 12.1, 12.3, 12.5], "optB88-vdW": [-0.17, 0.12, 12.3, 12.5, 12.6], "RPBE": [-0.15, 0.12, 12.3, 12.5, 12.7], "bonds_at_the_saddle": "Ir–H 2.63 Å", "log10_prefactor": 13.6}, {"step": "Ir(CO)3* → Ir(CO)2* + CO*", "rev-vdW-DF2": [-0.28, 0.08, 12.1, 12.2, 12.3], "r²SCAN+rVV10": [-0.33, 0.08, 12.0, 12.2, 12.3], "optB88-vdW": [-0.31, 0.05, 12.4, 12.5, 12.6], "RPBE": [-0.39, 0.05, 12.4, 12.5, 12.6], "bonds_at_the_saddle": "Ir–C 2.45 Å", "log10_prefactor": 12.9}, {"step": "Ir(CO)2* → Ir(CO)* + CO*", "rev-vdW-DF2": [-0.04, 0.29, 9.3, 9.8, 10.2], "r²SCAN+rVV10": [-0.11, 0.22, 10.0, 10.4, 10.7], "optB88-vdW": [-0.03, 0.3, 9.2, 9.7, 10.1], "RPBE": [0.04, 0.43, 7.8, 8.6, 9.2], "bonds_at_the_saddle": "Ir–C 2.98 Å", "log10_prefactor": 12.4}, {"step": "Ir(CO)* → Ir* + CO*", "rev-vdW-DF2": [0.11, 0.48, 7.4, 8.2, 8.8], "r²SCAN+rVV10": [0.08, 0.45, 7.6, 8.4, 9.0], "optB88-vdW": [0.12, 0.52, 6.9, 7.9, 8.5], "RPBE": [0.26, 0.73, 4.7, 6.0, 7.0], "bonds_at_the_saddle": "Ir–C 2.27 Å", "log10_prefactor": 12.4}, {"step": "CO* → CO(g)", "times": "4", "rev-vdW-DF2": [2.18, 2.18, -6.5, -2.7, 0.0], "r²SCAN+rVV10": [2.43, 2.43, -9.2, -4.8, -1.8], "optB88-vdW": [2.13, 2.13, -6.0, -2.3, 0.4], "RPBE": [1.8, 1.8, -2.5, 0.7, 2.9], "log10_prefactor": 16.5}, {"step": "2 H* → H2*", "times": "1/2", "rev-vdW-DF2": [0.96, 1.01, 4.0, 6.0, 7.3], "r²SCAN+rVV10": [1.18, 1.19, 2.2, 4.4, 6.0], "optB88-vdW": [0.88, 0.95, 4.7, 6.5, 7.8], "RPBE": [0.77, 0.93, 4.9, 6.7, 7.9], "bonds_at_the_saddle": "H–H 0.76 Å", "log10_prefactor": 14.9}, {"step": "H2* → H2(g)", "times": "1/2", "rev-vdW-DF2": [0.05, 0.05, 11.1, 11.0, 11.0], "r²SCAN+rVV10": [0.06, 0.06, 11.0, 10.9, 10.9], "optB88-vdW": [0.06, 0.06, 11.0, 10.9, 10.9], "RPBE": [-0.02, 0.0, 11.8, 11.6, 11.5], "log10_prefactor": 11.4}, {"step": "Ir* → Ir(s)", "reaction_energy_eV": {"rev-vdW-DF2": -1.83, "r²SCAN+rVV10": -1.93, "optB88-vdW": -1.73, "RPBE": -1.72}}]}]}, "competing_reactions": {"fastest_steps_of_each_reactant_and_ligand": {"chd*": [{"step": "chd* → cyclo[CH2CHCHCHCHCH]* + H*", "rev-vdW-DF2": [-0.48, 0.44, 9.2, 9.8, 10.3], "r²SCAN+rVV10": [-0.6, 0.4, 9.6, 10.2, 10.6], "optB88-vdW": [-0.42, 0.53, 8.2, 9.0, 9.6], "RPBE": [-0.35, 0.56, 7.9, 8.8, 9.4], "bonds_at_the_saddle": "C–H 1.48 Å", "log10_prefactor": 13.7}, {"step": "chd* → chd(g)", "rev-vdW-DF2": [2.53, 2.53, -7.9, -3.2, 0.0], "r²SCAN+rVV10": [2.96, 2.96, -12.5, -7.0, -3.3], "optB88-vdW": [2.38, 2.38, -6.3, -1.9, 1.1], "RPBE": [0.81, 0.81, 10.5, 11.9, 12.9], "log10_prefactor": 19.0}], "CO*": [{"step": "CO* → CO(g)", "values": "as above"}, {"step": "CO* → C* + O*", "rev-vdW-DF2": [1.25, 3.12, -20.5, -14.8, -10.8], "r²SCAN+rVV10": [1.18, 3.24, -21.8, -15.9, -11.8], "optB88-vdW": [1.36, 3.23, -21.7, -15.8, -11.7], "RPBE": [1.66, 3.49, -24.5, -18.1, -13.6], "bonds_at_the_saddle": "C–O 1.82 Å", "log10_prefactor": 12.6}]}, "the_precursor_alone": {"about": "One dose and purge of the precursor on the clean face at 400 °C, in rev-vdW-DF2's simulation.", "gases_given_off_less_taken_up_per_nm2": {"CO(g)": 460000, "IrH(CO)4(g)": -120000, "H2(g)": 58000}, "left_on_each_nm2": {}, "one_of_its_routes": "IrH(CO)4(g) → Ir(s) + 4 CO(g) + 1/2 H2(g)", "steps": [{"step": "IrH(CO)4(g) → IrH(CO)2* + 2 CO*", "values": "as above"}, {"step": "IrH(CO)2* → Ir(CO)2* + H*", "rev-vdW-DF2": [0.05, 0.18, 10.9, 11.2, 11.4], "r²SCAN+rVV10": [0.06, 0.18, 10.9, 11.1, 11.4], "optB88-vdW": [0.02, 0.2, 10.7, 11.0, 11.2], "RPBE": [0.03, 0.31, 9.5, 10.0, 10.4], "bonds_at_the_saddle": "Ir–H 2.36 Å", "log10_prefactor": 12.8}, {"step": "Ir(CO)2* → Ir(CO)* + CO*", "values": "as above"}, {"step": "Ir(CO)* → Ir* + CO*", "values": "as above"}, {"step": "CO* → CO(g)", "times": "4", "values": "as above"}, {"step": "2 H* → H2*", "times": "1/2", "values": "as above"}, {"step": "H2* → H2(g)", "times": "1/2", "values": "as above"}, {"step": "Ir* → Ir(s)", "values": "as above"}]}, "by_thermodynamics": {"about": "Each reactant's most favourable overall reaction by itself or with the film, whatever its rate, among the calculated solids and this network's gases, by rev-vdW-DF2's free energy at 300 °C.", "IrH(CO)4": {"reaction": "IrH(CO)4(g) → Ir(s) + 7/4 C(s) + 2 CO2(g) + 1/4 CH4(g)", "electronic energy, and free energy at 200, 300 and 400 °C with each gas at 1 bar, in eV": {"rev-vdW-DF2": [-2.73, -2.99, -3.06, -3.13], "r²SCAN+rVV10": [-2.81, -3.07, -3.14, -3.21], "optB88-vdW": [-2.6, -2.86, -2.94, -3.01], "RPBE": [-2.0, -2.26, -2.33, -2.4]}, "agreement": "The functionals agree on the sign at 300 °C, where they differ by up to 0.81 eV, or 28% of its mean size."}, "chd": {"reaction": "chd(g) → 4 C(s) + 2 CH4(g)", "electronic energy, and free energy at 200, 300 and 400 °C with each gas at 1 bar, in eV": {"rev-vdW-DF2": [-2.61, -3.19, -3.29, -3.38], "r²SCAN+rVV10": [-2.76, -3.33, -3.44, -3.53], "optB88-vdW": [-2.65, -3.22, -3.32, -3.42], "RPBE": [-2.14, -2.71, -2.81, -2.91]}, "agreement": "The functionals agree on the sign at 300 °C, where they differ by up to 0.63 eV, or 20% of its mean size."}}, "decomposition_in_the_gas": {"method": "Single points in Gaussian bases in our DFT code, on PBE0-D3(BJ) structures, for the single steps that a search with the learned potential OrbMol-v2 found likeliest. Saddles have transition-state theory's rates, and bonds that break without one a ceiling, from rejoining at every collision. The rates are for 10 Pa of the vapour in 100 Pa of N2, and are forward ones alone, so less is lost where the products rejoin. Surfaces, chains and routes of several steps aren't counted, and can be far faster. Against 5 measured rates of silanes' and aluminium alkyls' eliminations at high pressure, the rates were off by a mean factor of 18.1 in ωB97M-V, 19.8 in PBE0-D3(BJ) and 86.0 in r²SCAN-D4. As free-energy barriers, in ωB97M-V, 8 differences between them of over 0.2 eV (0.68 on average) were 29% off, and 100% had the right sign. So ωB97M-V missed our pass mark (tenfold, with differences under 50% off and 85% right in sign). No transition metal's rate was checked, nor the slowing at low pressure. These rates aren't in the simulation.", "IrH(CO)4": {"fastest_at_400_°C": "IrH(CO)4 → IrH(CO)3 + CO", "log10 of a ceiling on the calculated channels' forward rate per second at 200, 300 and 400 °C": {"ωB97M-V": [4.3, 5.4, 6.0], "PBE0-D3(BJ)": [3.1, 4.5, 5.4], "r²SCAN-D4": [2.6, 4.2, 5.2], "ωB97M(2)": [3.8, 5.0, 5.8], "CCSD(T)": [4.7, 5.6, 6.1]}}, "chd": {"fastest_at_400_°C": "chd → cyclo[CH2CHCHCHCHCH] + H", "doubts": ["A molecule with a ring or a multiple bond often falls apart fastest by a shift of hydrogen, a retro-ene step or its ring's opening, which the total lacks."], "log10 of a ceiling on the calculated channels' forward rate per second at 200, 300 and 400 °C": {"ωB97M-V": [-17.9, -11.9, -7.6], "PBE0-D3(BJ)": [-15.8, -10.2, -6.2], "r²SCAN-D4": [-14.8, -9.3, -5.4], "ωB97M(2)": [-18.4, -12.3, -7.9], "CCSD(T)": [-18.5, -12.3, -8.0]}}}}, "simulated_growth": {"about": "Simulated every 25 °C. Growth is the metal's atoms a nm² in the last cycle, and counts from 0.15. It's unlimited, as in chemical vapour deposition, if it's over 30 or if a dose of the precursor by itself still deposits over a quarter as much after 200 to 1,900 s of it, on the shared steps, which lack any traps or routes that this cycle's add. That deposit may then still be changing, by tenfold or more. What one reactant deposits otherwise is named at about that share, and etching is a net loss of the metal. Such rates assume an endless supply of gas. Self-limited growth needn't be saturated, since the cycle may clear the residues that stop a reactant by itself. A window is where growth is self-limited, the metal's share of the deposit is within 9 at.% of the film's, the precursor doesn't go on depositing with its residues, and no foreign solid is named. One is named only if it's favoured at the end of every dose (in unlimited growth, of the precursor's), among the elements and the incomplete set of compounds, nearly all binary, that were calculated. The face also has to hold over one atom a nm² of each of its foreign elements, even if only in whole ligands, so a solid may be favoured within a window too. Of several, the one that gains most for each of its atoms is named, though another may be more stable. All four functionals put every checked deposition from a halide, a carbonyl or RuO4 too far uphill, by about half of its enthalpy's mean size, so a lack of growth, or etching, may be false even where they agree.", "doubt": "The precursor's carbon has no sink in the model's main runs, so any that stays shuts the face, and limits the growth by assumption. A lack of deposition by the precursor alone, or a window's upper end, is therefore no sign that it's stable. In the other limit, if its carbon can also become graphite with no barrier, which may be too easy, the precursor alone first goes on depositing at 75 °C in rev-vdW-DF2. Only bare C atoms and chains become graphite, so any other fragments can jam the face, and delay that by over 100 K.", "rev-vdW-DF2": {"outcomes": {"50 °C": "no growth of Ir", "75 to 125 °C": "unlimited growth", "150 to 650 °C": "unlimited growth, with solid C favoured"}, "°C": [100, 150, 200, 250, 300, 350, 400], "Ir in a cycle": [4.4, 28, 530, 4100, 25000, 110000, 120000], "Ir from the precursor alone, with no sink for its carbon": [3.6, 88, 1800, 20000, 120000, 120000, 120000], "Ir from the precursor alone, if its residues can form solids, and its carbon graphite, with no barrier": [3.6, 88, 1800, 20000, 120000, 120000, 120000], "still_changing_in_the_last_cycle": "150 °C", "C left in broken ligands by its first dose": [0, 0, 0, 0, 0, 0, 0], "at_50_°C_where_the_cycles_give_no_growth": {"left_on_each_nm2": {"H*": 3.1, "Ir(CO)3*": 3.0, "CO*": 0.26}, "most_limiting_step": "CO* → CO(g), in the dose and purge of IrH(CO)4. Its barrier on the bare face is 2.18 eV. Made ten times faster both ways, it raises the growth a few cycles later from 0.069 to 0.22, the most of 11 tried that pile up no residue. Over the last 20 of 200 more cycles the mean growth is 0.22 with that haste, and 0.069 without."}}, "r²SCAN+rVV10": {"outcomes": {"50 to 75 °C": "no growth of Ir", "100 to 150 °C": "unlimited growth", "175 to 650 °C": "unlimited growth, with solid C favoured"}, "°C": [100, 150, 200, 250, 300, 350, 400], "Ir in a cycle": [2.8, 15, 110, 1400, 8000, 37000, 120000], "Ir from the precursor alone, with no sink for its carbon": [1.9, 15, 310, 4200, 34000, 120000, 120000], "Ir from the precursor alone, if its residues can form solids, and its carbon graphite, with no barrier": [1.9, 15, 310, 4200, 34000, 120000, 120000], "still_changing_in_the_last_cycle": "450 to 475 °C", "C left in broken ligands by its first dose": [0, 0, 0, 0, 0, 0, 0], "at_75_°C_where_the_cycles_give_no_growth": {"left_on_each_nm2": {"H*": 7.8, "Ir(CO)3*": 1.6, "IrH(CO)3*": 1.2, "CO*": 1.1}, "most_limiting_step": "CO* → CO(g), in the dose and purge of IrH(CO)4. Its barrier on the bare face is 2.43 eV. Made ten times faster both ways, it raises the growth a few cycles later from 0.088 to 0.47, the most of 11 tried that pile up no residue. Over the last 20 of 200 more cycles the mean growth is 0.47 with that haste, and 0.088 without."}}, "optB88-vdW": {"outcomes": {"50 °C": "no growth of Ir", "75 to 125 °C": "unlimited growth", "150 to 650 °C": "unlimited growth, with solid C favoured"}, "°C": [100, 150, 200, 250, 300, 350, 400], "Ir in a cycle": [6.7, 160, 680, 5100, 31000, 120000, 120000], "Ir from the precursor alone, with no sink for its carbon": [6.0, 160, 3100, 32000, 130000, 120000, 120000], "Ir from the precursor alone, if its residues can form solids, and its carbon graphite, with no barrier": [6.0, 160, 3100, 32000, 130000, 120000, 120000], "C left in broken ligands by its first dose": [0, 0, 0, 0, 0, 0, 0], "at_50_°C_where_the_cycles_give_no_growth": {"left_on_each_nm2": {"Ir(CO)3*": 2.9, "H*": 0.72, "CO*": 0.41, "Ir(CO)2*": 0.19}, "most_limiting_step": "Ir(CO)* → Ir* + CO*, in the dose and purge of chd. Its barrier on the bare face is 0.52 eV. Made ten times faster both ways, it raises the growth a few cycles later from 0.13 to 0.59, the most of 8 tried that pile up no residue. Over the last 20 of 200 more cycles the mean growth is 0.59 with that haste, and 0.13 without. It makes a bare adatom, which real growth may not need."}}, "RPBE": {"outcomes": {"50 °C": "no growth of Ir", "75 to 125 °C": "unlimited growth", "150 to 575 °C": "unlimited growth, with solid C favoured", "600 to 650 °C": "unlimited growth"}, "°C": [100, 150, 200, 250, 300, 350, 400], "Ir in a cycle": [5.0, 110, 2100, 23000, 120000, 120000, 120000], "Ir from the precursor alone, with no sink for its carbon": [3.5, 110, 2100, 23000, 120000, 120000, 120000], "Ir from the precursor alone, if its residues can form solids, and its carbon graphite, with no barrier": [3.5, 110, 2100, 23000, 120000, 120000, 120000], "C left in broken ligands by its first dose": [0, 0, 0, 0, 0, 0, 0], "at_50_°C_where_the_cycles_give_no_growth": {"left_on_each_nm2": {"Ir(CO)2*": 3.7, "H*": 0.08, "CO*": 0.053}, "most_limiting_step": "Ir(CO)* → Ir* + CO*, in the dose and purge of IrH(CO)4. Its barrier on the bare face is 0.73 eV. Made ten times faster both ways, it raises the growth a few cycles later from 0.058 to 0.18, the most of 6 tried that pile up no residue. Over the last 20 of 200 more cycles the mean growth is 0.18 with that haste, and 0.058 without. It makes a bare adatom, which real growth may not need."}}, "rev-vdW-DF2, if every adsorbate crowds every other": {"50 °C": "no growth of Ir", "75 to 125 °C": "unlimited growth", "150 to 650 °C": "unlimited growth, with solid C favoured"}}, "one_simulated_cycle": {"about": "Cycle 24 of rev-vdW-DF2's simulation at 75 °C, on each nm². Only the largest amounts are given.", "doses": [{"dose": "IrH(CO)4", "gases_given_off_less_taken_up": {"CO(g)": 4.4, "IrH(CO)4(g)": -1.1, "H2(g)": 0.67}, "left_after_its_purge": {"Ir(CO)3*": 2.4, "CO*": 2.0, "H*": 0.62, "Ir(CO)2*": 0.056}}, {"dose": "chd", "gases_given_off_less_taken_up": {"chd(g)": -78000, "C6H6(g)": 78000, "H2(g)": 78000, "cyclo[CH2CH2CH2CH2CHCH](g)": 7.6, "CO(g)": 0.013}, "left_after_its_purge": {"CO*": 3.0, "Ir(CO)3*": 2.1, "H*": 0.86}}]}, "simulated_window_up_to_400_°C": {"rev-vdW-DF2": "none", "r²SCAN+rVV10": "none", "optB88-vdW": "none", "RPBE": "none", "agreement": "No functional has one.", "rev-vdW-DF2, if every adsorbate crowds every other": "none"}}